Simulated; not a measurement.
{"formula": "VS2", "space_group": "Fmm2", "property": "electric field gradients and quadrupole couplings", "method": {"name": "r²SCAN+rVV10", "program": "dft", "known_error": "In our tests on 74 crystals, none a known magnet or with a U, 83 quadrupole couplings lay typically 10% from the measured ones, but small ones can be far off, and in four salts with nearly degenerate d orbitals Fe's Mössbauer splittings were mostly 1.6 to 3 times too large."}, "notes": ["The gradients are for atoms at rest. Vzz is the tensor's principal value of largest size. A coupling is the size of eQVzz/h, for the isotope's tabulated quadrupole moment Q (Stone, IAEA, INDC(NDS)-0833, 2021).", "The gradients are those of the magnetic state, whose order, uneven filling of the orbitals or slight distortion can give a site a gradient or an asymmetry that the structure's symmetry forbids. Where it makes a site's atoms differ, the largest is given. An NQR line leaves out the hyperfine field of that order, which would split it.", "The remaining notes are on the crystal's structure and ground state.", "r²SCAN+rVV10 can choose the wrong magnetic order, or give one to a crystal that really has none."], "caution": "The crystal's structure or ground state is in some doubt; see the notes after the results.", "structure": {"cell": {"a": 3.181, "b": 12.305, "c": 5.487}, "sites": [["V", "4a", 0, 0, 0], ["S", "8c", 0, 0.1203, 0.3336]], "relaxed_in": "r²SCAN+rVV10", "starting_structure": "a calculated one from the Open Quantum Materials Database"}, "values": {"sites": {"V": {"Vzz_1e21_V_per_m2": -5.94, "asymmetry": 0.01, "Vzz_axis": "along b", "isotope": "51V", "quadrupole_coupling_size_MHz": 7.47, "highest_NQR_line_MHz": 1.6}, "S": {"Vzz_1e21_V_per_m2": -5.22, "asymmetry": 0.01, "isotope": "33S", "quadrupole_coupling_size_MHz": 8.76, "highest_NQR_line_MHz": 4.38}}}, "ground_state": {"method": "r²SCAN+rVV10", "program": "dft", "energy_above_hull_meV_per_atom": 18, "magnetic_order": "antiferromagnetic"}, "notes_on_the_results": {"notes": ["By Löwdin's projections, V's d orbitals hold 3.79 electrons, and dxy + dx²−y² − (dxz + dyz)/2 − dz² is −0.11, with z along the axis of Vzz. These counts move charge from anions to cations, so they compare only between sites with like neighbours, and to about 0.03 electron. A positive imbalance makes Vzz more positive, but uneven p orbitals, which aren't counted, often outweigh it.", "The remaining notes are on the crystal's structure and ground state.", "The crystal's relaxation moved far from the starting structure.", "Calculated moments can open a gap as narrow as this crystal's in one that is really a metal, as r²SCAN's do in TaSe₂, though a real gap may also be wider."]}, "run_times": {"this_property": ["r²SCAN+rVV10 single point with electric field gradients (6 atoms, 2,048 k-points, spin-polarised): 38 s on 16 vCPUs (AMD EPYC).", "r²SCAN+rVV10 single point (6 atoms, 2,048 k-points, spin-polarised): 53 s on 16 vCPUs (AMD EPYC).", "Together these used 24 vCPU-minutes."]}}